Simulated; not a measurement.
{"formula": "Ca2FeSn2", "space_group": "C2/m", "property": "magnetic moments under pressure", "method": {"name": "r²SCAN, from cells of slightly less and more volume with the shape and atoms relaxed, at 0 K", "program": "dft", "known_error": "In our tests of r²SCAN on three strongly magnetic metals, the net moment's fall with pressure was within 12% of the measured one in two of them, but three times too small in YFe₂, and in 29 crystals whose d ln m/d ln V was 1 or more, another meta-GGA found no magnetic order in half, and typically differed by a factor of two in the rest."}, "notes": ["The values leave out spin–orbit coupling.", "The remaining notes are on the crystal's structure and ground state.", "r²SCAN puts the magnetic metals Cr, Fe and Co too low in energy beside many of their compounds, so one that has been made can seem unstable, most of all where that element is among its competing phases.", "A non-collinear magnetic order, of which none was calculated, may be lower.", "r²SCAN can give a metal moments that are too large, or that the real one lacks, and can choose the wrong order."], "caution": "The crystal's structure or ground state is in some doubt; see the notes after the results.", "structure": {"cell": {"a": 11.369, "b": 4.691, "c": 11.091, "beta": 118.74}, "sites": [["Ca", "4i", 0.002, 0, 0.3333], ["Ca", "4i", 0.1825, 0, 0.1037], ["Fe", "4i", 0.2795, 0, 0.6387], ["Sn", "4i", 0.345, 0, 0.4299], ["Sn", "4i", 0.4851, 0, 0.1257]], "relaxed_in": "r²SCAN", "starting_structure": "a guess, made by putting other elements into a known structure and scaling its cell"}, "values": {"log_moment_slope_with_log_volume": 0.35, "hydrostatic_bulk_modulus_GPa": 50.3}, "ground_state": {"method": "r²SCAN", "program": "dft", "energy_above_hull_meV_per_atom": 149, "magnetic_order": "antiferromagnetic"}, "notes_on_the_results": {"notes": ["With 2% less and more volume (steps of 0.02 in ln V), and the shape and atoms relaxed, in the same magnetic order, the pressure changes by +1.05 and −0.96 GPa, which is a bulk modulus of 50.3 GPa. Each 1% of volume changes a by 0.39%, b by 0.29% and c by 0.35%, and the angles too.", "The integral of the spin density's size, which is 0.71 μB per atom, changes by −0.72% when squeezed and by +0.69% when stretched, so d ln m/d ln V is 0.35.", "The remaining notes are on the crystal's structure and ground state.", "In its magnetic order, a distortion strains the crystal by up to 0.3% and shifts atoms by up to 0.02 Å, which is averaged out in the structure that is given."]}, "run_times": {"this_property": ["r²SCAN relaxation in a fixed cell, 9 runs (20 atoms, 192 k-points, spin-polarised): from 66 s (1 step) to 4.5 min (4 steps) on 16 vCPUs, summing to 24 min."]}}